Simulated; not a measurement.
{"material": "amorphous Si₄O₅N₂", "defect": "Ni in place of Si", "method": "These results are calculated by density functional theory, in the hybrid HSE06 unless a key names another functional. The film is modelled by 6 periodic cells, with no surface, which were chosen from 32 for a low energy, a wide gap and few dangling bonds. First learned NEP potentials quenched them from the melt at about 4 K/ps and a chosen density, with springs against gas molecules, and the learned PET-MAD-S 1.6 annealed those. r²SCAN then aged each by keeping whichever of over 100 local disturbances lowered it, and r²SCAN+rVV10 relaxed it to zero stress. Plain r²SCAN then relaxed its atoms once more. Each site is a random Si atom of a cell. The film only relaxes about the defect, and isn't melted or annealed with it, so an impurity that was there during growth may be bonded otherwise. Our plane-wave PAW DFT code relaxed each charge at fixed volume and spin, first in r²SCAN (500 eV) from distorted starts and from the neighbouring charges' structures, and then in HSE06 (450 eV) from the best of those, at the k-point (¼, ¼, ¼), with Γ too for the band edges. Spin–orbit coupling and zero-point motion are left out. Charged cells have Kumagai and Oba's correction, and vertical levels that of Gake et al., both in our own code, with the film's dielectric constants from perturbation theory in r²SCAN, at Γ in one to three of its cells.", "known_error": "In our tests, mostly on vacancies, H and main-group guests in oxides and nitrides, a site's thermodynamic level in HSE06 moved by 0.05 eV in VASP at the same structures (root mean square), by 0.2 in a cell four times as large, and by 0.2 with 60% more starts, which moved a mean of six sites by 0.1. Most hardly moved, and a few by 1 eV or more. Those starts moved HSE06's vertical levels by 0.4 eV, and formation energies in both HSE06 and r²SCAN by 0.2, apart from two sites in Si₃N₄. Where we compared them, HSE06's gaps of such cells lay from about 1.5 eV under measured ones (SiO₂ and AlN) to about 1 over (Nb₂O₅), so whether a level near an edge is in a real film's gap isn't settled.", "check_against_measurements": "We found no measured level of an identified defect in an amorphous nitride. In HSE06, eleven vertical levels in amorphous oxides were 0.9 eV from measured absorption, photoemission and detrapping energies (root mean square), which misses our bar of 0.6, though an absorption also has the attraction that these leave out. The error in a change was 1.2 eV, against 2.1 for predicting none. HSE06's thermodynamic levels in two silicate glasses failed against redox potentials in melts: under 80% of pairs were in order, and changes were worse than predicting none. A melt compensates each charge and these cells don't, and the errors follow the defect's charge, by about 1 eV for each unit.", "warnings": ["Some of these results are doubtful; see the notes after them."], "definitions": "A level is the Fermi level at which two relaxed charges are equal in energy, whatever barrier lies between them. A vertical level keeps the atoms of its first charge, and has no attraction between electron and hole. Each method's edges are its own highest filled and lowest empty levels of the same cell with nothing added. They can be tail states, and they and the film's own traps can lie on the miscoordinated atoms that a fast quench leaves. U is the level at which a charge gains an electron less that at which it loses one. It is given only at sites where every carrier is on or beside the defect, and the spin on the Ni changes in both steps with no bond between anions made or broken, so its mean needn't be the difference of the mean levels. A carrier counts as spread if under about half of it lies in a sphere of 15 atoms' volume. So small a cell can't hold a shallow, hydrogen-like state. A state with no unpaired electron is spin-restricted. Each method has its own state of each charge, which is the lowest that it found, except that one with a spread carrier has to be 0.7 eV lower to count, and one with a carrier trapped elsewhere 0.5 eV. Charges that weren't tried can be lower, as the film itself can trap further carriers. A bond is any contact within 0.45 Å of the covalent radii's sum that no third atom bridges at over 80°. Formation energies have the Fermi level at the method's own valence edge, and exchange atoms with fcc Ni and Si. They leave out what the glass itself gained, where undoing the defect shows a gain. If the Ni held all the change, its formal valence would be the charge plus 4. An atom's spin or share is that in its Voronoi cell.", "charges_tried": ["+1", "0", "−1", "−2"], "charges_left_out_as_too_large_for_the_cell": ["−3"], "site": "3 of 6", "place_angstrom": [4.88, 10.02, 9.55], "bonds_of_the_Si_that_was_there_in_r2scan": "O at 1.62, O at 1.62, N at 1.71, N at 1.74 Å", "the_host_cells_atoms_by_number_of_bonds_in_r2scan": {"N": {"2": 1, "3": 19}, "O": {"2": 49, "3": 1}, "Si": {"4": 40}}, "structure_before_relaxing_made_from_the_r2scan_host": {"lattice_angstrom": [[11.6, 0.267, -0.137], [0.267, 11.379, 0.111], [-0.137, 0.111, 11.269]], "positions_angstrom": {"N1": [10.66, 8.31, 9.76], "N2": [6.32, 10.65, 8.86], "N3": [9.03, 11.58, 1.66], "N4": [0.38, 2.73, 5.43], "N5": [5.75, 4.04, 0.46], "N6": [9.39, 2.13, 3.01], "N7": [0.46, 5.58, 5.05], "N8": [8.71, 9.1, 3.46], "N9": [8.63, 5.84, 7.69], "N10": [0.14, 0.65, 1.58], "N11": [6.67, 2.21, 2.33], "N12": [10.75, 4.31, 6.97], "N13": [6.75, 9.85, 6.01], "N14": [4.08, 11.04, 10.7], "N15": [3.14, 1.03, 8.37], "N16": [11.04, 7.17, 7.24], "N17": [11.23, 8.55, 4.75], "N18": [7.51, 11.49, 4.0], "N19": [1.23, 5.93, 2.29], "N20": [3.11, 2.29, 5.88], "O21": [8.53, 3.52, 9.01], "O22": [10.58, 6.41, 0.52], "O23": [11.06, 1.41, 7.45], "O24": [10.73, 4.4, 2.2], "O25": [3.9, 9.74, 8.29], "O26": [10.17, 6.84, 2.97], "O27": [8.75, 8.47, 7.62], "O28": [2.94, 11.08, 1.73], "O29": [3.9, 3.63, 8.17], "O30": [2.16, 3.85, 3.79], "O31": [10.66, 10.77, 3.22], "O32": [3.96, 5.94, 7.03], "O33": [4.07, 2.56, 1.99], "O34": [8.33, 3.08, 0.31], "O35": [1.47, 10.13, 3.6], "O36": [3.3, 7.2, 0.8], "O37": [1.34, 1.04, 10.48], "O38": [1.55, 10.59, 7.69], "O39": [4.62, 1.1, 4.02], "O40": [4.81, 9.13, 1.45], "O41": [5.85, 6.69, 0.59], "O42": [3.05, 4.59, 0.67], "O43": [1.83, 1.27, 3.64], "O44": [1.87, 7.54, 6.35], "O45": [5.56, 0.97, 6.52], "O46": [10.76, 10.06, 7.71], "O47": [6.25, 8.66, 4.02], "O48": [3.63, 11.07, 6.06], "O49": [3.56, 2.44, 10.71], "O50": [9.65, 4.41, 4.5], "O51": [1.16, 6.38, 10.83], "O52": [8.02, 4.45, 2.36], "O53": [11.61, 11.2, 5.51], "O54": [8.81, 10.16, 10.03], "O55": [7.75, 1.23, 9.98], "O56": [11.31, 10.87, 10.62], "O57": [6.25, 4.62, 7.84], "O58": [5.22, 0.18, 1.65], "O59": [1.4, 2.96, 7.97], "O60": [4.95, 8.57, 10.26], "O61": [7.26, 5.57, 10.06], "O62": [10.77, 5.58, 9.39], "O63": [6.6, 7.23, 6.44], "O64": [3.04, 6.22, 4.48], "O65": [4.67, 5.67, 9.63], "O66": [4.3, 8.2, 5.75], "O67": [10.1, 9.19, 1.02], "O68": [8.22, 11.56, 7.68], "O69": [10.29, 2.01, 10.48], "O70": [8.93, 7.15, 5.3], "Si71": [2.94, 1.07, 10.08], "Si72": [4.12, 3.39, 0.61], "Si73": [5.16, 1.51, 2.57], "Si74": [10.22, 0.91, 2.2], "Si75": [3.32, 6.95, 5.93], "Si76": [3.11, 10.95, 7.59], "Si77": [11.1, 5.98, 1.97], "Si78": [7.33, 9.91, 4.32], "Si79": [1.48, 0.11, 2.59], "Si80": [4.7, 5.01, 8.13], "Si81": [7.89, 1.13, 2.8], "Si82": [7.65, 4.85, 8.64], "Si83": [8.73, 2.47, 10.25], "Si84": [4.25, 1.02, 5.56], "Si85": [11.66, 11.25, 7.12], "Si86": [5.82, 5.58, 10.8], "Si87": [10.34, 5.67, 7.84], "Si88": [4.74, 7.85, 0.46], "Si89": [5.88, 8.44, 5.6], "Si90": [10.32, 8.54, 8.07], "Si91": [9.41, 10.02, 2.23], "Si92": [8.19, 7.19, 6.76], "Si93": [10.2, 9.68, 10.7], "Si94": [9.71, 7.88, 4.1], "Si95": [9.41, 3.85, 3.0], "Si96": [1.88, 2.52, 4.67], "Si97": [2.24, 5.98, 0.85], "Si98": [0.07, 2.6, 7.14], "Si99": [2.92, 2.53, 7.57], "Si100": [11.06, 4.46, 5.28], "Si101": [11.49, 0.99, 10.96], "Si102": [11.18, 6.78, 10.39], "Si103": [7.14, 3.5, 1.34], "Si104": [1.76, 5.41, 3.88], "Si105": [6.72, 11.09, 7.17], "Si106": [0.36, 7.08, 5.94], "Si107": [7.88, 11.23, 9.26], "Si108": [11.73, 10.12, 4.33], "Si109": [4.36, 10.63, 1.11], "Ni110": [4.88, 10.02, 9.55]}}, "gap_in_hse06_ev": 5.06, "gap_in_r2scan_ev": 4.09, "levels": [{"charges": "+1/0", "above_valence_edge_in_hse06_ev": -0.03, "below_conduction_edge_in_hse06_ev": 5.09, "above_valence_edge_in_r2scan_ev": -0.28, "notes_on_hse06": ["Here it lies below the valence edge, so charge +1 is at best metastable.", "Here a carrier lies mainly on the film's atoms beyond the defect's first neighbours at charge +1 and 0, in a trap that the film has anyway or that the defect made."]}, {"charges": "0/−1", "above_valence_edge_in_hse06_ev": 0.79, "below_conduction_edge_in_hse06_ev": 4.27, "above_valence_edge_in_r2scan_ev": 0.46, "notes_on_hse06": ["Here a carrier lies mainly on the film's atoms beyond the defect's first neighbours at charge 0, in a trap that the film has anyway or that the defect made."]}, {"charges": "−1/−2", "above_valence_edge_in_hse06_ev": 2.74, "below_conduction_edge_in_hse06_ev": 2.32, "above_valence_edge_in_r2scan_ev": 2.41}], "vertical_levels": [{"from_charge": "−1", "to_charge": "−2", "above_valence_edge_in_hse06_ev": 3.9, "below_conduction_edge_in_hse06_ev": 1.16}, {"from_charge": "−2", "to_charge": "−1", "above_valence_edge_in_hse06_ev": 1.66, "below_conduction_edge_in_hse06_ev": 3.41}], "states_in_hse06": [{"charge": "+1", "unpaired_electrons": 3, "carriers": "some trapped elsewhere in the film", "formation_energy_in_r2scan_ev": 7.78, "correction_included_in_hse06_ev": 0.38, "bonds_of_the_added_Ni": "N at 1.77, O at 1.77, O at 1.80, N at 1.82 Å", "atoms_with_most_spin": [{"atom": "Ni110", "spin": 1.35}, {"atom": "N18", "spin": 0.81, "from_the_added_atom_angstrom": 6.4, "bonds": "Si at 1.69, Si at 1.69 Å"}, {"atom": "O25", "spin": 0.17, "from_the_added_atom_angstrom": 1.8, "bonds": "Si at 1.60, Ni at 1.80 Å"}, {"atom": "N14", "spin": 0.16, "from_the_added_atom_angstrom": 1.8, "bonds": "Si at 1.70, Si at 1.72, Ni at 1.82 Å"}], "other_minima": [{"uncorrected_energy_over_this_in_hse06_ev": 0.04, "unpaired_electrons": 1}, {"uncorrected_energy_over_this_in_hse06_ev": 0.05, "unpaired_electrons": 5}], "unpaired_electrons_tried_in_either_method": [1, 3, 5], "starts": {"HSE06": 12, "r²SCAN": 23}, "largest_force_ev_per_angstrom": 0.027, "relaxed_positions_of_atoms_that_moved_over_0.15_angstrom": {"N18": [7.62, 11.42, 3.92], "O25": [4.15, 9.7, 7.99], "O36": [3.27, 7.11, 1.13], "O39": [4.76, 1.15, 4.03], "O41": [5.79, 6.81, 0.41], "O60": [4.18, 8.46, 10.21], "Si88": [4.54, 7.83, 0.46]}}, {"charge": "0", "unpaired_electrons": 4, "carriers": "some trapped elsewhere in the film", "lowest_of_the_charges_tried_at_fermi_levels": "below 0.79 eV", "formation_energy_in_r2scan_ev": 7.5, "bonds_of_the_added_Ni": "O at 1.81, O at 1.83, N at 1.87, N at 1.90 Å", "atoms_with_most_spin": [{"atom": "Ni110", "spin": 2.12}, {"atom": "N18", "spin": 0.8, "from_the_added_atom_angstrom": 6.4, "bonds": "Si at 1.68, Si at 1.68 Å"}, {"atom": "O25", "spin": 0.2, "from_the_added_atom_angstrom": 1.8, "bonds": "Si at 1.57, Ni at 1.83 Å"}, {"atom": "N14", "spin": 0.19, "from_the_added_atom_angstrom": 1.9, "bonds": "Si at 1.67, Si at 1.68, Ni at 1.90 Å"}], "other_minima": [{"uncorrected_energy_over_this_in_hse06_ev": 0.52, "unpaired_electrons": 2, "carriers": "on or beside the defect"}, {"uncorrected_energy_over_this_in_hse06_ev": 0.85, "unpaired_electrons": 0, "carriers": "on or beside the defect"}], "unpaired_electrons_tried_in_either_method": [0, 2, 4], "starts": {"HSE06": 3, "r²SCAN": 24}, "largest_force_ev_per_angstrom": 0.023, "relaxed_positions_of_atoms_that_moved_over_0.15_angstrom": {"N18": [7.61, 11.37, 3.85], "O25": [3.56, 9.65, 8.25], "O27": [8.87, 8.56, 7.56], "O28": [2.89, 10.9, 1.87], "O35": [1.39, 10.26, 3.84], "O36": [3.3, 7.16, 1.06], "O38": [1.56, 10.89, 7.07], "O39": [4.79, 1.23, 4.06], "O45": [5.75, 1.12, 6.46], "O46": [10.99, 10.06, 7.81], "O48": [3.93, 11.09, 6.08], "O53": [11.08, 11.2, 5.49], "O60": [4.65, 8.32, 10.23], "O63": [6.64, 7.35, 6.58], "Si84": [4.38, 1.1, 5.59], "Si85": [11.59, 11.34, 7.03], "Si108": [11.59, 10.15, 4.39]}}, {"charge": "−1", "unpaired_electrons": 3, "carriers": "on or beside the defect", "lowest_of_the_charges_tried_at_fermi_levels": "above 0.79 eV and below 2.74 eV", "formation_energy_in_r2scan_ev": 7.97, "correction_included_in_hse06_ev": 0.32, "bonds_of_the_added_Ni": "O at 1.81, O at 1.84, N at 1.86, N at 1.90 Å", "atoms_with_most_spin": [{"atom": "Ni110", "spin": 2.12}, {"atom": "N2", "spin": 0.2, "from_the_added_atom_angstrom": 1.9, "bonds": "Si at 1.70, Si at 1.74, Ni at 1.86 Å"}, {"atom": "N14", "spin": 0.19, "from_the_added_atom_angstrom": 1.9, "bonds": "Si at 1.67, Si at 1.68, Ni at 1.90 Å"}, {"atom": "O25", "spin": 0.19, "from_the_added_atom_angstrom": 1.8, "bonds": "Si at 1.57, Ni at 1.84 Å"}], "other_minima": [{"uncorrected_energy_over_this_in_hse06_ev": 0.23, "unpaired_electrons": 1}], "unpaired_electrons_tried_in_either_method": [1, 3], "starts": {"HSE06": 4, "r²SCAN": 24}, "largest_force_ev_per_angstrom": 0.02, "relaxed_positions_of_atoms_that_moved_over_0.15_angstrom": {"N11": [6.65, 2.16, 2.19], "O25": [3.59, 9.66, 8.24], "O28": [2.83, 10.87, 1.85], "O35": [1.38, 10.27, 3.85], "O36": [3.3, 7.14, 1.06], "O38": [1.56, 10.88, 7.09], "O39": [4.71, 1.41, 4.08], "O45": [5.73, 1.12, 6.48], "O46": [10.99, 10.06, 7.83], "O48": [3.91, 11.11, 6.06], "O53": [11.08, 11.2, 5.51], "O58": [5.07, 0.11, 1.84], "O60": [4.61, 8.33, 10.22], "Si84": [4.38, 1.13, 5.59], "Si108": [11.57, 10.16, 4.39]}}, {"charge": "−2", "unpaired_electrons": 2, "carriers": "on or beside the defect", "lowest_of_the_charges_tried_at_fermi_levels": "above 2.74 eV", "formation_energy_in_r2scan_ev": 10.38, "correction_included_in_hse06_ev": 1.38, "bonds_of_the_added_Ni": "O at 1.92, O at 1.94, N at 1.97, N at 2.02 Å", "atoms_with_most_spin": [{"atom": "Ni110", "spin": 1.76}], "unpaired_electrons_tried_in_either_method": [0, 2], "starts": {"HSE06": 1, "r²SCAN": 15}, "largest_force_ev_per_angstrom": 0.024, "relaxed_positions_of_atoms_that_moved_over_0.15_angstrom": {"N2": [6.4, 10.72, 8.74], "N9": [8.7, 5.95, 7.78], "N11": [6.6, 2.09, 2.04], "N14": [4.08, 11.15, 10.87], "N18": [7.43, 11.43, 3.8], "N19": [1.13, 5.81, 2.35], "O25": [3.64, 9.62, 8.1], "O27": [8.92, 8.59, 7.56], "O28": [2.71, 10.78, 1.81], "O35": [1.35, 10.28, 3.88], "O36": [3.33, 6.99, 1.37], "O38": [1.61, 10.94, 6.99], "O39": [4.8, 1.67, 4.11], "O41": [5.8, 6.81, 0.47], "O45": [5.78, 1.16, 6.48], "O46": [11.09, 10.06, 7.85], "O48": [3.96, 11.17, 5.99], "O49": [3.53, 2.52, 10.56], "O51": [1.2, 6.54, 10.97], "O52": [7.9, 4.36, 2.41], "O53": [11.05, 11.19, 5.54], "O58": [4.86, 0.07, 2.07], "O60": [3.95, 8.3, 10.35], "O62": [10.92, 5.62, 9.4], "O63": [6.67, 7.35, 6.58], "O68": [8.37, 11.6, 7.6], "Si76": [3.19, 10.95, 7.45], "Si81": [7.8, 1.06, 2.62], "Si84": [4.42, 1.21, 5.59], "Si88": [4.48, 7.81, 0.53], "Si90": [10.46, 8.59, 8.1], "Si108": [11.54, 10.16, 4.41], "Si109": [4.22, 10.58, 1.18], "Ni110": [4.86, 9.82, 9.56]}}], "notes_on_the_results": {"warnings": ["HSE06 often shares a hole between two O in silica, as at five of our six sites of Al there, where spin resonance finds it on one."]}}